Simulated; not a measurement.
{"material": "amorphous Al₄₇B₃₄Si₁₉ oxynitride with 5% N", "nominal_atomic_percent": {"Al": 18.39, "B": 13.3, "N": 3.04, "O": 57.83, "Si": 7.43}, "how_its_cells_were_made": "The learned potential PET-MAD-S 1.6 cooled 6 melts of about 98 atoms (starting temperature 3200 to 4300 K) at 89 to 120 K/ps, with its pressure corrected to DFT's, to 45% of their starting temperature, and then to 300 K in a few ps. VASP, in r²SCAN+rVV10 without spin, then relaxed each glass's atoms and volume at 0 K. Springs kept the hot anions from pairing. So fast a quench leaves more disorder than a real glass has, and the composition may really crystallise or unmix.", "caution": "Some of these results are doubtful; see the notes after them.", "cells": 6, "density": {"method": "The volume that VASP's r²SCAN+rVV10 gave after the learned potential's quench.", "known_error": "It was 4% from the measured density (root mean square) in 45 oxide glasses and dense films.", "g_per_cm3": 2.59}, "thermal_conductivity": {"method": "Calculated by the harmonic theory of Allen and Feldman, in r²SCAN+rVV10 without spin, by our plane-wave PAW DFT code. That relaxed each cell's atoms again at its volume, to 0.003 eV/Å, and found its force constants by perturbation theory, at 500 eV and Γ. They were interpolated to 4×4×4 wavevectors, with the long-ranged forces of the Born charges. A mode's diffusivity sums its couplings to the others by the heat flux, and we gave that sum's delta function a Gaussian's standard deviation of 1.7 to 1.8 meV, which is four spacings of the lower half of the modes. The modes have Bose–Einstein statistics, and the structure is frozen at every temperature. Anharmonicity, the long free paths of sound waves, any electrons' heat and a film's interfaces are left out.", "known_error": "It usually reads low, and it failed its check on films. For about 55 bulk oxide glasses at room temperature, it gave a median 0.8 of the measured value, and 0.65 to 1.1 for eight in ten. About a quarter of those were measured as diffusivities, which we multiplied by our own heat capacities. For 19 oxide and nitride films the median was 0.8 too, but that range was 0.5 to 1.6, and it predicted the changes between one laboratory's films no better than assuming none. In–Zn and In–Ga–Zn oxides read 0.45 to 0.75, and no oxide of Hf or Zr could be checked. Other temperatures are nearly unchecked, and the cold values can be much lower still, as Si₃N₄'s was at 100 K.", "numerical_tests": "In tests on three to fourteen oxide cells each, other k-points, a higher cutoff or HSE06 moved the value at 300 K by under 2%. Twice the atoms moved Al₂O₃'s by 2%, and SiO₂'s by −1 ± 8%. VASP's force constants, with our own sum, agreed within 3% in two cells.", "at_300_k_w_per_m_k": 0.967, "its_standard_error_over_the_cells": 0.03, "by_cell_at_300_k_w_per_m_k": {"1": 0.987, "2": 1.05, "3": 1.05, "4": 0.944, "5": 0.935, "6": 0.841}, "thermal_diffusivity_at_300_k_mm2_per_s": 0.465, "by_temperature_w_per_m_k": {"100 K": 0.428, "150 K": 0.628, "200 K": 0.776, "250 K": 0.886, "300 K": 0.967, "400 K": 1.08, "500 K": 1.14, "600 K": 1.19}}, "minimum_thermal_conductivity": {"method": "Cahill and Pohl's formula, for comparison, with the speeds of sound from Voigt's averages of VASP's r²SCAN+rVV10 elastic constants. For those a learned potential proposed how the ions follow a strain.", "known_error": "For about 75 oxides and nitrides, the value at 300 K was a median 1.0 times the measured one, and 0.7 to 1.6 for eight in ten. Such cells' Young's moduli average about a fifth under the measured ones, so the speeds are probably a tenth low.", "longitudinal_and_transverse_speeds_km_per_s": [6.67, 3.85], "at_300_k_w_per_m_k": 1.3, "at_high_temperature_w_per_m_k": 1.6}, "thermodynamics": {"method": "Our harmonic sums over the same r²SCAN+rVV10 modes of our DFT code, at constant volume.", "known_error": "They weren't checked against measurements. They leave out anharmonicity, expansion, the glass transition and the configurational entropy.", "heat_capacity_j_per_g_k": {"100 K": 0.259, "150 K": 0.426, "200 K": 0.573, "250 K": 0.698, "300 K": 0.802, "400 K": 0.959, "500 K": 1.06, "600 K": 1.14}, "vibrational_entropy_at_300_k_j_per_k_and_mole_of_atoms": 12.9, "zero_point_energy_mev_per_atom": 107.0}, "vibrations": {"method": "Our sums over the same harmonic r²SCAN+rVV10 modes and Allen–Feldman diffusivities of our DFT code, with the cells pooled. A participation ratio is 1 where all atoms share a mode's energy equally.", "known_error": "They weren't checked against measurements. In four cells of various glasses, VASP's wavenumbers agreed within about 5 cm⁻¹ (root mean square). So small a cell describes the lowest band poorly, and overstates a localised mode's participation ratio.", "columns": ["per cent of the modes", "their mean diffusivity in mm²/s", "per cent of the conductivity at 300 K", "their mean participation ratio at Γ", "per cent of the infrared intensity at Γ, by the Born charges of every cell"], "by_wavenumber_per_cm": {"0 to 100": [3.8, 0.925, 12.9, 0.38, 0.2], "100 to 200": [11.3, 0.64, 25.4, 0.43, 1.0], "200 to 300": [12.3, 0.538, 21.6, 0.45, 2.2], "300 to 400": [12.0, 0.457, 16.1, 0.43, 4.4], "400 to 500": [9.7, 0.377, 9.3, 0.4, 6.0], "500 to 600": [8.6, 0.31, 5.7, 0.37, 7.5], "600 to 700": [9.7, 0.255, 4.3, 0.31, 10.4], "700 to 800": [8.0, 0.21, 2.4, 0.27, 10.3], "800 to 900": [5.6, 0.194, 1.2, 0.2, 8.5], "900 to 1000": [4.2, 0.126, 0.4, 0.12, 5.7], "1000 to 1100": [4.0, 0.103, 0.3, 0.1, 8.2], "1100 to 1200": [3.6, 0.137, 0.2, 0.1, 8.6], "1200 to 1300": [2.2, 0.117, 0.1, 0.08, 6.3], "1300 to 1400": [1.7, 0.129, 0.1, 0.06, 6.9], "1400 to 1500": [2.0, 0.182, 0.1, 0.06, 9.2], "1500 to 1600": [1.2, 0.143, 0.0, 0.05, 3.8], "1600 to 1700": [0.1, 0.081, 0.0, 0.05, 0.2], "2000 to 2100": [0.1, 0.05, 0.0, 0.02, 0.7]}}, "dielectric_response": {"method": "Perturbation theory in r²SCAN+rVV10 by our DFT code, on a shifted 2×2×2 mesh, with the ions' part from the harmonic modes at Γ. One soft mode can dominate that part in a cell, so these are medians over every cell.", "known_error": "These weren't themselves checked against measurements. In 356 oxide cells both constants were a median 2% above those of a method in VASP, whose static constant erred by about 25% against measured oxides. That one was 1.6 to 1.8 times too high for five of nine films with much La or Zr, and only 0.4 to 0.6 of the four highest measured constants, those of Nb₂O₅, SrTa₂O₆, LaLuO₃ and a bismuth borate.", "electronic_dielectric_constant": 2.55, "static_dielectric_constant": 5.97, "mean_born_charges_e": {"Al": 2.78, "B": 2.18, "N": -1.96, "O": -1.7, "Si": 3.19}}, "notes_on_the_results": {"caution": ["In these cells, as last relaxed in r²SCAN+rVV10 by our DFT code, boron has only two neighbours within 2 Å at 2 of 78 sites. The learned potential's fast quench often leaves such atoms, which a real glass needn't have. In r²SCAN+rVV10, cells with them typically have a harmonic mode at 1,800 to 2,100 cm⁻¹, which cells without them lack."]}, "run_times": ["r²SCAN+rVV10 relaxation, perturbation theory with a field and Allen–Feldman sums in our DFT code, 6 runs (97 to 100 atoms): 301 to 374 s each on 16 vCPUs (AMD EPYC)."]}